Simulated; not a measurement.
{"formula": "AuNpO5", "space_group": "C2/m", "property": "refractive index and optical absorption", "method": {"name": "r²SCAN by independent particles, moved to HSE06's gap, without excitons, local fields, phonons or spin–orbit coupling", "program": "dft", "known_error": "In our tests on 54 crystals with direct gaps over 1.2 eV, it missed the refractive index measured below the gap by 3% on average, while Abbe numbers were about a quarter too high, and absorption near the edge was often only half the measured."}, "notes": ["The onsets share the error of HSE06's gap. In our three tests on gaps that end in an empty f level, HSE06 without spin–orbit coupling lay 0 to 1.1 eV above the measured optical gap.", "Coordinates of k are in the reciprocal axes of the conventional cell.", "The remaining notes are on the crystal's structure and ground state.", "Where empty 5f levels set the gap, that in r²SCAN can be far narrower than a hybrid functional's, and we haven't tested it against measurement.", "With spin–orbit coupling a gap in r²SCAN is usually too narrow, so it needn't be nearer the real one than the gap without."], "caution": "Some of these results are doubtful; see the notes after them.", "structure": {"cell": {"a": 7.314, "b": 7.823, "c": 4.136, "beta": 111.16}, "sites": [["Au", "2a", 0, 0, 0], ["Np", "2b", 0, 0.5, 0], ["O", "2d", 0, 0.5, 0.5], ["O", "4g", 0, 0.2497, 0], ["O", "4i", 0.2089, 0, 0.8051]], "relaxed_in": "r²SCAN", "starting_structure": "a calculated one from the Alexandria database"}, "values": {"refractive_index_at_long_wavelengths": 2.62, "electronic_permittivity": 6.87, "refractive_index_at_589_nm": 2.93, "refractive_index_at_589_nm_by_polarisation": {"at 32° from c": 2.47, "at 11° from a": 2.99, "along b": 3.27}, "birefringence_at_long_wavelengths": 0.625, "birefringence_at_589_nm": 0.803, "abbe_number": null, "onset_of_direct_absorption_at_1_per_μm_eV": 2.58, "onset_above_band_gap_eV": 0.93, "onset_of_direct_absorption_at_10_per_μm_eV": 2.88, "direct_absorption_at_589_nm_per_μm": 0, "efficiency_of_an_ideal_solar_cell_0.5_μm_thick_by_direct_absorption_percent": 7.4}, "ground_state": {"method": "r²SCAN", "program": "dft", "energy_above_hull_meV_per_atom": 151, "magnetic_order": "none"}, "notes_on_the_results": {"notes": ["Every transition is moved up by 1.44 eV, which makes the least direct gap 2.22 eV, as in HSE06. The band gap in HSE06 is 1.65 eV, and without phonons nothing is absorbed between the two.", "The transition across r²SCAN's least direct gap, at the zone-boundary point k = (1, 0, −0.5), is forbidden or nearly so: its Kane energy 2|p|²/m is under 0.01 eV. No transition at that point up to 3.0 eV higher has a mean Kane energy of 1 eV.", "Direct absorption that is under 1 per μm, but can still matter in a thick piece, begins at the least direct gap of 2.22 eV.", "Some polarisation reaches 1 per μm at 2.55 eV, and at 2.80 eV all of them do, a spread of 0.24 eV. The first polarisation lies along b and the last at 3° from c, 90° apart.", "Up to 9 eV, the mean ε₂, smoothed by 0.1 eV, has peaks of 12 at 3.5 eV, 7.9 at 5.5 eV and 6.9 at 6.4 eV.", "The mean index rises by 0.4000 from 656 to 486 nm, for an Abbe number of 4.8, which doesn't count, since the crystal absorbs at or near those wavelengths.", "Sunlight (AM1.5G) offers 24.2 mA/cm² above the band gap of 1.65 eV, of which a film 500 nm thick on a mirror, with no reflection at its front, absorbs 6.1 by direct transitions. With only the radiative loss of a perfect absorber with that gap, a film's efficiency would be 7.4%. With so indirect a gap a real film also absorbs with a phonon's help, as silicon does, and could be far more efficient. That is as uncertain as the absorption near the edge.", "The shift exceeds the gap that it corrects, so the strength of the absorption near the edge is uncertain. With an empty 5f shell, the real absorption can begin far under HSE06's gap. UO₃'s begins about 1 eV under it (Wei et al., Chem. Sci. 16, 6744, 2025), and uranyl salts absorb from 2.5 eV (Skrodzki et al., Sci. Rep. 8, 11629, 2018), though our HSE06 gives UO₂F₂ a gap of 5.0 eV. If p, d or f levels of Au and Np form a band edge, spin–orbit coupling mixes them, which can brighten a weak or forbidden transition, though not one that parity forbids, and can shrink the spread between polarisations. r²SCAN misplaces the f levels of Np, so the transitions from or to them are unreliable.", "Spin–orbit coupling, which is left out, narrows the least direct gap by 0.41 eV, and may move the onsets by as much. The absorption at 589 nm could then be much stronger. A solar cell's efficiency could be far from this one."]}, "run_times": {"this_property": ["HSE06 single point with band energies (7 atoms, 144 k-points, bands at 7 k-points): 76 s on 16 vCPUs (Intel Xeon).", "r²SCAN single point with independent-particle optics, 2 runs (7 atoms, 288 k-points): 30 s (1 k-point for the optics, 22 empty bands) and 7.0 min (36 empty bands, k·p interpolation between the k-points) on 4 vCPUs (Intel Xeon).", "Together these used 50 vCPU-minutes."]}}